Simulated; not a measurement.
{"formula": "Ba2CuSn2F14", "space_group": "C2/c", "property": "Bader charges", "method": {"name": "r²SCAN+U (U = 3 eV on Cu), with Bader's analysis of the density", "program": "our DFT code", "known_error": "In our tests on over 100 crystals, our DFT code's and VASP's mean charges of an element differed by 0.01 e in the median, and by about 0.3 e at most, in perchlorates, where our DFT code's match a calculation with all the electrons."}, "notes": ["A Bader charge is not an oxidation state: in a salt it's usually smaller, and in an alloy it also counts how the atoms share the space.", "Our own script averages the atoms' charges, and gives any maximum of the density on a bond between two like atoms of a non-metal or metalloid to those atoms.", "The values leave out spin–orbit coupling.", "The remaining notes are on the crystal's structure and ground state.", "In our tests on five chlorides and bromides, the gap in r²SCAN with a U was up to 1.5 eV too narrow. We have tested no fluoride, whose gap may be several eV too narrow.", "r²SCAN+U can choose the wrong magnetic order, or give one to a crystal that really has none."], "caution": "The crystal's structure or ground state is in some doubt; see the notes after the results.", "structure": {"cell": {"a": 14.222, "b": 5.304, "c": 15.369, "beta": 92.8}, "sites": [["Ba", "8f", 0.1837, 0.4351, 0.1233], ["Cu", "4a", 0, 0, 0], ["Sn", "8f", 0.1173, 0.479, 0.3723], ["F", "8f", 0.0115, 0.437, 0.661], ["F", "8f", 0.0614, 0.0796, 0.103], ["F", "8f", 0.0797, 0.3189, 0.4844], ["F", "8f", 0.1345, 0.1825, 0.301], ["F", "8f", 0.1319, 0.2085, 0.9446], ["F", "8f", 0.1794, 0.3303, 0.7794], ["F", "8f", 0.2521, 0.0825, 0.5783]], "relaxed_in": "r²SCAN+U (U = 3 eV on Cu)", "starting_structure": "a calculated one from the Materials Project"}, "values": {"mean_charges_e": {"Ba": 1.78, "Cu": 1.44, "Sn": 2.82, "F": -0.76}, "mean_basin_volumes_Å3": {"Ba": 24.1, "Cu": 9.5, "Sn": 9.4, "F": 14.9}}, "ground_state": {"method": "r²SCAN+U", "program": "our DFT code", "energy_above_hull_meV_per_atom": 65, "magnetic_order": "ferromagnetic", "kind_of_order_is_decided_in_this_method": false}, "notes_on_the_results": {"notes": ["The remaining notes are on the crystal's structure and ground state.", "The magnetic order is undecided, since the lowest states are too close to rank with confidence."]}, "run_times": {"this_property": ["Our DFT code, r²SCAN+U single point with Bader charges (38 atoms, 80 k-points, spin-polarised): 2.2 min on 16 vCPUs (AMD EPYC)."]}}